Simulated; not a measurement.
{"material": "amorphous Hf₆₇Al₂₅Zr₈ oxynitride with 48% N", "family": "amorphous high-κ oxides", "design": {"base": "Hf", "second": "Zr", "second_percent": 8, "third": "Al", "third_percent": 25, "fourth": null, "fourth_percent": 0, "nitrogen": 48}, "nominal_atomic_percent": {"Al": 9.95, "Hf": 26.67, "N": 28.89, "O": 31.3, "Zr": 3.18}, "method": "One cell of this glass, which learned potentials quenched from the melt and DFT then relaxed. One cell's values scatter about the glass's. Springs kept the hot anions from pairing. So fast a quench leaves more disorder than a real glass has, and the composition may really crystallise or unmix. VASP then calculated the cells in r²SCAN+rVV10 at one k-point, without spin. A cell counts as relaxed if no force is over 0.15 eV/Å. A learned potential proposes how the ions follow a strain or a field, and directions in which it slides are pinned. That can leave one cell's modulus a fifth too high. The moduli are Voigt's averages, an upper bound. Neighbours are counted within 1.32 times the cation's usual distance to its three nearest anions, and their means are over the cations. The mean bond length averages each kind of bond's median. The formation energy is from the elements' crystals and molecules, whose runs had their own cutoff and k-meshes, with no correction. The electrons' responses are plain r²SCAN's. The spectrum is of independent electrons on a finer mesh, with the empty bands raised by HSE06's shift. Tauc's line is fitted where α is 30,000 to 200,000 per cm, and no gap is given where it ends well below the cells' lowest transitions. The index is at 633 nm, from ε∞ in a finite field, with that spectrum's dispersion.", "check_against_measurements": {"summary": "Against measurements on dense films and bulk glasses of oxides and oxynitrides, this method's mean error, and its root-mean-square error in a change, were: density 1% low and 5% (45 cases); Young's modulus 18% low and 21% (29 cases); index 1% high and 3% (34 cases); dielectric constant κ 3% low and 37% (76 cases); Tauc gap 13% low and 23% (31 cases, and 1 with no value). Over amorphous materials of all sorts, they were 1% high and 2% for 50 bond lengths, and 1% high and 13% for 53 coordination numbers. No formation energy or thermal conductivity was compared.", "properties": {"density": {"bar": "met", "least_change_taken_as_resolved": "12%"}, "Young's modulus": {"bar": "missed, with an error in a change of 21% (23% among films), against a bar of 11% and 64% for predicting no change", "least_change_taken_as_resolved": "26%"}, "refractive index": {"bar": "missed, with an error in a change of 4.1% among films, against a bar of 3.5% and 19% for predicting no change", "least_change_taken_as_resolved": "7%"}, "dielectric constant κ": {"bar": "missed, with an error in a change of 37% (45% among films), against a bar of 15% and 90% for predicting no change", "least_change_taken_as_resolved": "57%"}, "Tauc gap": {"bar": "missed, with an error in a change of 23%, against a bar of 9% and 39% for predicting no change", "least_change_taken_as_resolved": "26%"}, "mean bond length": {"bar": "missed, with an error in a change of 2.7% among films, against a bar of 2% and 22% for predicting no change", "least_change_taken_as_resolved": "4%"}, "mean coordination number": {"bar": "missed, with an error in a change of 13% (15% among films), against a bar of 10% and 69% for predicting no change", "least_change_taken_as_resolved": "17%"}}}, "atoms_in_the_cell": {"Al": 10, "Hf": 26, "N": 28, "O": 31, "Zr": 3}, "density_g_per_cm3": 8.077, "youngs_modulus_gpa": 149.209, "mean_coordination": 5.462, "mean_bond_length_angstrom": 2.08, "formation_energy_ev_per_atom": -2.587, "static_dielectric_constant": 20.137, "refractive_index": 2.332, "tauc_gap_ev": 3.41, "bulk_modulus_gpa": 121.29, "shear_modulus_gpa": 57.611, "electronic_dielectric_constant": 5.128, "hse06_gap_between_levels_at_gamma_ev": 3.072, "failures": [], "structure_from_the_learned_potential": {"cubic_cell_side_angstrom": 10.803, "positions_angstrom": {"Al": [[5.799, 2.865, 4.685], [9.278, 6.111, 0.472], [0.24, 7.293, 5.965], [7.122, 4.446, 9.739], [1.266, 7.743, 0.074], [1.14, 2.912, 3.842], [3.413, 0.645, 3.556], [3.386, 3.944, 7.841], [7.871, 2.366, 7.498], [6.131, 7.102, 10.505]], "Hf": [[7.461, 8.934, 1.657], [1.486, 10.422, 9.313], [6.153, 10.344, 4.643], [3.487, 4.794, 0.14], [0.706, 5.503, 8.776], [4.771, 7.28, 2.927], [7.871, 1.017, 10.155], [1.45, 5.662, 2.578], [6.112, 9.071, 7.534], [8.416, 6.695, 7.168], [3.353, 7.492, 8.603], [4.99, 1.898, 9.438], [0.527, 0.197, 4.662], [0.508, 2.67, 7.313], [5.695, 4.56, 1.972], [5.978, 5.143, 6.476], [10.335, 0.105, 1.047], [10.459, 3.481, 0.634], [2.809, 5.527, 5.538], [4.374, 9.768, 0.011], [2.82, 8.712, 5.66], [10.746, 8.221, 3.42], [5.623, 1.335, 1.918], [8.54, 1.974, 2.945], [9.321, 8.597, 9.79], [9.233, 9.831, 6.776]], "N": [[6.794, 3.005, 3.018], [6.882, 2.708, 9.152], [10.668, 10.299, 2.914], [6.32, 8.686, 3.546], [6.011, 0.47, 0.052], [10.47, 5.283, 1.627], [2.655, 8.8, 10.185], [2.376, 6.157, 9.868], [1.714, 4.304, 7.162], [3.772, 5.672, 1.969], [10.513, 6.907, 10.054], [0.858, 1.202, 10.78], [5.746, 5.28, 10.749], [0.734, 9.069, 5.302], [8.959, 1.905, 0.953], [4.561, 2.838, 1.016], [3.893, 0.054, 1.862], [0.771, 6.496, 4.364], [4.989, 1.271, 4.23], [8.588, 10.069, 0.271], [7.904, 7.404, 0.212], [3.59, 7.19, 4.579], [6.355, 6.058, 3.103], [9.215, 7.982, 5.616], [4.727, 9.625, 5.959], [8.099, 8.516, 8.146], [4.176, 5.569, 7.386], [5.228, 8.128, 9.206]], "O": [[7.837, 5.512, 5.534], [7.223, 5.342, 8.2], [10.365, 6.226, 7.265], [7.372, 0.268, 2.825], [9.581, 0.532, 5.475], [8.433, 0.746, 8.214], [5.465, 8.264, 1.052], [4.228, 2.406, 7.397], [1.82, 3.745, 1.093], [3.452, 3.343, 9.505], [2.642, 10.792, 5.005], [0.202, 3.737, 9.465], [5.257, 0.162, 8.219], [7.302, 10.23, 6.205], [2.035, 1.615, 3.003], [1.273, 7.622, 1.879], [6.398, 7.294, 6.361], [10.403, 2.8, 3.015], [3.347, 0.63, 10.007], [1.695, 1.035, 7.764], [6.753, 2.971, 6.201], [2.786, 9.486, 7.69], [0.294, 9.348, 10.803], [8.849, 7.913, 2.752], [10.605, 9.671, 8.314], [9.428, 3.087, 7.222], [0.919, 2.165, 5.39], [8.632, 4.559, 10.665], [4.788, 4.313, 5.004], [1.98, 7.143, 6.86], [2.16, 4.28, 3.988]], "Zr": [[2.608, 1.765, 0.912], [7.606, 7.191, 4.336], [3.683, 0.499, 6.907]]}}, "structure_relaxed_by_dft": {"cubic_cell_side_angstrom": 10.767, "positions_angstrom": {"Al": [[5.758, 2.862, 4.7], [9.252, 6.091, 0.476], [0.252, 7.264, 5.98], [7.116, 4.421, 9.714], [1.273, 7.723, 0.08], [1.132, 2.891, 3.865], [3.409, 0.629, 3.536], [3.365, 3.928, 7.826], [7.847, 2.376, 7.471], [6.114, 7.07, 10.45]], "Hf": [[7.432, 8.881, 1.625], [1.493, 10.397, 9.28], [6.11, 10.305, 4.617], [3.516, 4.816, 0.111], [0.703, 5.487, 8.776], [4.729, 7.272, 2.889], [7.871, 1.004, 10.108], [1.467, 5.615, 2.542], [6.116, 9.059, 7.505], [8.391, 6.672, 7.117], [3.348, 7.464, 8.538], [4.967, 1.922, 9.456], [0.518, 0.208, 4.589], [0.5, 2.679, 7.339], [5.69, 4.528, 1.973], [5.946, 5.129, 6.492], [10.308, 0.101, 1.061], [10.394, 3.437, 0.666], [2.793, 5.529, 5.498], [4.392, 9.728, 10.685], [2.774, 8.722, 5.638], [10.681, 8.153, 3.45], [5.636, 1.302, 1.904], [8.518, 1.903, 3.067], [9.312, 8.587, 9.721], [9.236, 9.824, 6.665]], "N": [[6.766, 2.959, 3.052], [6.873, 2.69, 9.126], [10.764, 10.154, 2.852], [6.278, 8.642, 3.519], [6.023, 0.456, 0.032], [10.429, 5.247, 1.644], [2.65, 8.78, 10.136], [2.364, 6.178, 9.869], [1.704, 4.307, 7.145], [3.78, 5.589, 2.001], [10.482, 6.885, 10.041], [0.834, 1.242, 10.757], [5.72, 5.246, 10.699], [0.624, 9.113, 5.398], [8.888, 1.862, 1.016], [4.591, 2.792, 0.94], [3.923, 0.036, 1.863], [0.845, 6.495, 4.392], [4.95, 1.273, 4.253], [8.568, 10.017, 0.26], [7.883, 7.374, 0.173], [3.609, 7.199, 4.584], [6.327, 6.048, 3.054], [9.195, 7.909, 5.538], [4.7, 9.592, 5.954], [8.11, 8.521, 8.048], [4.153, 5.577, 7.438], [5.216, 8.117, 9.169]], "O": [[7.763, 5.491, 5.513], [7.21, 5.328, 8.185], [10.339, 6.228, 7.272], [7.356, 0.212, 2.824], [9.406, 0.564, 5.174], [8.439, 0.755, 8.131], [5.441, 8.233, 1.024], [4.248, 2.419, 7.407], [1.825, 3.758, 1.115], [3.383, 3.337, 9.494], [2.618, 10.739, 4.969], [0.196, 3.711, 9.433], [5.204, 0.13, 8.247], [7.28, 10.215, 6.157], [2.045, 1.622, 3.011], [1.256, 7.568, 1.882], [6.374, 7.276, 6.358], [10.4, 2.725, 2.975], [3.325, 0.645, 9.989], [1.721, 1.062, 7.751], [6.718, 2.97, 6.2], [2.77, 9.463, 7.662], [0.304, 9.331, 10.745], [8.811, 7.865, 2.718], [10.567, 9.697, 8.258], [9.39, 3.121, 7.181], [0.873, 2.146, 5.406], [8.613, 4.519, 10.658], [4.734, 4.308, 5.026], [1.98, 7.137, 6.845], [2.124, 4.268, 4.0]], "Zr": [[2.589, 1.793, 0.915], [7.549, 7.166, 4.307], [3.679, 0.527, 6.891]]}}, "run_times": ["melt and quench on the learned potential PET-MAD-S 1.6 (with VASP's single points, to correct its pressure), 6 runs (98 to 103 atoms): 5,243 to 11,528 s each on 4 vCPUs (AMD EPYC).", "r²SCAN+rVV10 relaxation in VASP, 6 runs (98 to 103 atoms): 365 to 962 s each on 16 vCPUs (AMD EPYC, Intel Xeon).", "r²SCAN response to a field in VASP, 4 runs (98 to 103 atoms): 1,113 to 2,957 s each on 16 vCPUs (AMD EPYC).", "r²SCAN+rVV10 force constants in VASP, 4 runs (98 to 103 atoms): 361 to 891 s each on 16 vCPUs (AMD EPYC, Intel Xeon).", "r²SCAN+rVV10 elastic constants in VASP, 6 runs (98 to 103 atoms): 887 to 3,402 s each on 16 vCPUs (AMD EPYC, Intel Xeon).", "HSE06 levels in VASP, 4 runs (98 to 103 atoms): 156 to 285 s each on 16 vCPUs (AMD EPYC).", "r²SCAN optical spectrum in VASP, 4 runs (98 to 103 atoms): 401 to 883 s each on 16 vCPUs (AMD EPYC, Intel Xeon)."]}